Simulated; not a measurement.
{"formula": "K4AmF10", "space_group": "C2/m", "property": "a calculation that gave no result", "of": {"calculation": "an absorption spectrum", "settings": {"gap": "HSE06", "wavelength": 589, "thickness": 500}}, "method": {"name": "an absorption spectrum, for the crystal as relaxed in r²SCAN", "program": "dft"}, "notes": ["The remaining notes are on the crystal's structure and ground state.", "Nearly all the compounds of Am from which the hull is built are copies of like elements' compounds, so a missing competing phase is likelier than usual.", "A partly filled 5f shell has several states in r²SCAN, and a calculation can end in one that is up to 0.1 eV per atom above the lowest, with another gap and another ranking of the magnetic orders. An order of the 5f electrons can distort a crystal far more here than it really does: in our tests it strained a cubic one by 3.5%. In our tests against measurement, r²SCAN bound trivalent americium too weakly, by about 0.8 eV for each Am atom, and tetravalent by 0.4. So it can make americium divalent where it really isn't.", "With moments on an open 5f shell, the gap in r²SCAN was typically one to two thirds of HSE06's in our tests, both without spin–orbit coupling, which may narrow them.", "r²SCAN can choose the wrong magnetic order, or give one to a crystal that really has none."], "caution": "The crystal's structure or ground state is in some doubt; see the notes after the results.", "structure": {"cell": {"a": 13.258, "b": 5.738, "c": 9.395, "beta": 133.26}, "sites": [["K", "4i", 0.2187, 0, 0.8301], ["K", "4i", 0.3923, 0, 0.5915], ["Am", "2a", 0, 0, 0], ["F", "4h", 0, 0.1746, 0.5], ["F", "8j", 0.0796, 0.2173, 0.9058], ["F", "8j", 0.1667, 0.2149, 0.2495]], "relaxed_in": "r²SCAN", "starting_structure": "a guess, made by putting other elements into another crystal's structure, with its cell estimated from like compounds, by learned potentials and a fit to DFT's volumes"}, "ground_state": {"method": "r²SCAN", "program": "dft", "energy_above_hull_meV_per_atom": 18, "magnetic_order": "ferromagnetic", "kind_of_order_is_decided_in_this_method": false}, "notes_on_the_results": {"notes": ["The electrons settled in another state when the spectrum was calculated.", "The remaining notes are on the crystal's structure and ground state.", "The crystal's relaxation began in space group I4/m with 15 atoms in the primitive cell, and didn't keep that symmetry.", "The ground state's moments on americium are the spins alone, without the orbital moments that spin–orbit coupling brings. The real moments on americium, and their order, may be quite different, or they may vanish.", "The magnetic order is undecided, since the lowest states are too close to rank with confidence."]}, "run_times": {"this_calculation": ["r²SCAN single point with independent-particle optics (15 atoms, 160 k-points, 65 empty bands, k·p interpolation between the k-points, spin-polarised): 10 min on 16 vCPUs (Intel Xeon)."]}}